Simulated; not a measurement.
{"formula": "Y3CuGeSe7", "space_group": "P6_3", "property": "point defect", "of": {"defect": "interstitial H"}, "method": {"name": "r²SCAN supercell at one k-point, searched from several starting structures in PBEsol, corrected for its size, and set against HSE06's band edges", "program": "VASP 6.6.1, with our DFT code for the band edges and the permittivity, and pydefect 0.10.1 for the correction", "known_error": "Hydrogen's levels were 0.07 eV from measured ones on average in eight semiconductors; formation energies were 0.5 eV off for Schottky and Frenkel pairs, nearly all in halides, and a like calculation of neutral oxygen vacancies was 0.8 eV off."}, "notes": ["Charges from +1 to −1 were calculated, in a supercell of 48 atoms whose images lie 10.3 Å apart. There, at one mean-value k-point, away from Γ, VASP relaxed eleven defect structures with PBEsol, and then, with r²SCAN, the best at each charge that the defect held. A relaxation stops, often at its first step in the second functional, once it is predicted to gain under 4 meV more in the first or 8 meV in the second, and that gain is counted. One that runs out of steps may have up to 50 meV left. The size correction (after Kumagai and Oba) uses a static permittivity of 16.2 to 16.9 by axis.", "H₂ is taken as no richer than at 1000 K and 1 bar, and all else is at 0 K.", "Only its likeliest places were calculated, so a lower one may have been missed. Only the nearest neighbours are listed, so longer bonds may be left out.", "The remaining notes are on the crystal's structure and ground state.", "r²SCAN puts Cu's and Ag's filled d levels too high, so such a compound's gap is typically 0.6 to 1.1 eV too narrow, and can close."], "values": {"host_band_gap_eV": 2.06, "stable_charges": [1, -1], "transition_levels": [{"charges": "+1/-1", "above_valence_band_eV": 1.09, "below_conduction_band_eV": 0.97}], "formation_energy_with_fermi_level_at_valence_band_top_eV": {"+1": 0.9, "0": 2.52, "-1": 3.09}, "formation_energy_with_fermi_level_in_mid_gap_eV": 1.93, "growth_for_these_energies": {"favours_the_defect": "most", "chemical_potentials_from_elements_at_0_K_eV": {"H": -0.71}, "in_equilibrium_with": ["H₂ gas at 1000 K and 1 bar"]}}, "structure": {"cell": {"a": 10.267, "c": 6.18}, "sites": [["Y", "6c", 0.1406, 0.3573, 0], ["Cu", "2a", 0, 0, 0.4282], ["Ge", "2b", "1/3", "2/3", 0.5832], ["Se", "2b", "1/3", "2/3", 0.2038], ["Se", "6c", 0.0938, 0.5724, 0.7456], ["Se", "6c", 0.1064, 0.2615, 0.4491]], "relaxed_in": "r²SCAN", "starting_structure": "a calculated one from the Materials Project"}, "ground_state": {"method": "r²SCAN", "program": "our DFT code", "energy_above_hull_meV_per_atom": 9, "magnetic_order": "none"}, "notes_on_the_results": {"notes": ["Aligned by the mean electrostatic potential, HSE06's valence-band top lies 0.40 eV below r²SCAN's, and its conduction-band bottom 0.17 eV above r²SCAN's, whose gap is 1.49 eV with the supercell's settings. Unless it is said below, a deep level stays put while those edges move, so its depth changes by that edge's shift.", "The level (+1/−1) takes more than one electron at once (negative U), and there the charge 0 lies 0.53 eV higher.", "At a charge of +1, it has 2 Se at 1.63 to 1.95 Å. At a charge of −1, it has 2 Y at 2.01 to 2.06 Å."]}, "run_times": {"this_property": ["Our DFT code, r²SCAN single point (24 atoms, 36 k-points): 33 s on 4 vCPUs (AMD EPYC).", "Our DFT code, HSE06 single point with band energies (24 atoms, 45 k-points, bands at 2 k-points): 3.8 min on 32 vCPUs (AMD EPYC).", "Our DFT code, r²SCAN single point with band energies (24 atoms, 45 k-points, bands at 4 k-points): 33 s on 4 vCPUs (AMD EPYC).", "Our DFT code, r²SCAN DFPT Γ-point phonons, permittivity and Born charges with their ground state (24 atoms, 45 k-points, further k-points of its own for the field's response): 3.3 min on 16 vCPUs (AMD EPYC).", "pydefect, finite-size charge corrections, 11 runs: 2 to 3 s each on 4 vCPUs (Intel Xeon), summing to 24 s.", "Its runs, timed or not, include those on the perfect crystal, and any on an element, but not those behind its hull of competing phases."]}}